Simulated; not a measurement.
{"formula": "MgGaF6", "space_group": "Fm-3m", "property": "relaxed structure and formation energy", "method": {"name": "r²SCAN", "program": "dft", "known_error": "On oxides and halides in our tests, it missed measured formation enthalpies by 0.07 eV per atom and volumes by 1% on average. Its competing phases and elements may have used any of our builds. Put on one zero, their energies agreed within 0.13 meV per atom in nine of ten, but about one magnetic run in fifty ended in another state."}, "notes": ["A learned potential took the relaxation's first steps, and DFT finished it. No distortion of lower symmetry was looked for, except any that an order of spins or orbitals brings, so the crystal may be unstable against one.", "The hull is built from a list of measured and predicted phases of these elements, in the same method. Most of those were relaxed by a learned potential and then loosely by DFT, which in a few left the potential's cell as it was.", "The states at the Fermi level are averaged over about 0.1 eV.", "The formation energy is relative to hcp Mg, α-Ga and F₂ molecules.", "Our list of phases has no other structure of this formula, so none was compared.", "r²SCAN can give a metal moments that are too large, or that the real one lacks, and can choose the wrong order."], "caution": "Some of these results are doubtful; see the notes after them.", "values": {"formation_energy_eV_per_atom": -2.758, "energy_above_hull_meV_per_atom": 138, "cohesive_energy_eV_per_atom": 3.99, "band_gap_eV": 0.0, "states_at_fermi_level_per_eV_per_atom": 0.67, "unenhanced_sommerfeld_coefficient_mJ_per_K2_per_mol_of_atoms": 1.58, "density_g_per_cm3": 3.05, "volume_Å3_per_atom": 14.15, "magnetic_order": "ferromagnetic", "kind_of_order_is_decided_in_this_method": true, "net_moment_μB_per_formula_unit": 1.0, "dimensions_of_bonding": 3, "is_polar": false, "nearest_neighbours_Å": {"Ga–F": 1.88, "Mg–F": 1.96}, "neighbours": {"Mg": "6 F at 1.96 Å [MgF₆ octahedron]", "Ga": "6 F at 1.88 Å [GaF₆ octahedron]", "F": "1 Ga at 1.88 Å and 1 Mg at 1.96 Å"}, "shortest_distances_of_other_pairs_Å": {"Mg–Ga": 3.84}, "lowest_mixture_of_other_formulas": [{"formula": "GaF3", "space_group": "R-3c", "share_of_atoms": 0.5, "formation_energy_eV_per_atom": -2.903, "structure_is_from": "the Materials Project"}, {"formula": "MgF2", "space_group": "P4_2/mnm", "share_of_atoms": 0.375, "formation_energy_eV_per_atom": -3.835, "structure_is_from": "the Materials Project"}, {"formula": "F2", "space_group": "C2/c", "share_of_atoms": 0.125, "formation_energy_eV_per_atom": -0.048, "structure_is_from": "the Materials Project"}], "energy_above_that_mixture_meV_per_atom": 138}, "structure": {"cell": {"a": 7.678}, "sites": [["Mg", "4a", 0, 0, 0], ["Ga", "4b", 0.5, 0.5, 0.5], ["F", "24e", 0.2556, 0, 0]], "relaxed_in": "r²SCAN", "before_relaxation": {"source": "a calculated one from the Alexandria database", "space_group": "Fm-3m", "cell": {"a": 7.791}, "sites": [["Mg", "4a", 0, 0, 0], ["Ga", "4b", 0.5, 0.5, 0.5], ["F", "24e", 0.2555, 0, 0]]}}, "notes_on_the_results": {"notes": ["Through its 6 F, Mg shares corners with 6 Ga. Through its 6 F, Ga shares corners with 6 Mg.", "The crystal's carriers and moments are those of holes in its anions' p bands. A functional without exact exchange spreads such holes too far, and so can a hybrid on the same symmetric structure. A real crystal would probably trap them, on single anions or in bonds between two, and not be a magnetic metal."]}, "run_times": {"relaxation_and_ground_state": ["The learned potential PET-MAD, first guess at the structure, which DFT may not use (8 atoms): 19 s on 4 vCPUs (AMD EPYC).", "r²SCAN single point, 10 runs: from 5 s (8 atoms, 6×6×6 k-mesh, light settings) to 13 s (8 atoms, 6×6×6 k-mesh, spin-polarised, light settings) on 4 vCPUs (AMD EPYC), summing to 84 s.", "r²SCAN single point (16 atoms, 108 k-points, spin-polarised, light settings): 7 s on 16 vCPUs (AMD EPYC).", "r²SCAN relaxation (8 atoms, 7×7×7 k-mesh, spin-polarised, 4 steps): 13 s on 4 vCPUs (AMD EPYC).", "r²SCAN single point with band energies, 2 runs (8 atoms, 9×9×9 k-mesh, spin-polarised): 8 s (bands at 2 k-points) and 15 s (bands at 72 k-points) on 4 vCPUs (AMD EPYC).", "Together these used 11 vCPU-minutes."]}}